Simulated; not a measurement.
{"formula": "Be2PN3", "space_group": "Cmc2_1", "property": "Raman spectrum", "method": {"name": "harmonic modes at Γ, from force constants, Born charges and Raman tensors by perturbation theory in r²SCAN, with Placzek's formula for a powder's areas at 532 nm and 300 K, off resonance", "program": "The DFT code, with our own scripts for the modes, their symmetries and their areas", "known_error": "In our tests on 40 insulators, half of 110 measured Raman lines were met within 1.4%, and nine in ten within 7%; the line of largest area was the one that is measured strongest in 8 of 10 crystals (whose spectra we took from memory), and no efficiency was set against a measured one."}, "notes": ["Strongest means of largest area. Widths aren't calculated, and a narrow line may stand taller.", "Only a few kinds of bond are examined in naming a mode's motion, so it may also stretch others.", "The remaining notes are on the crystal's structure and ground state.", "The gap in r²SCAN is typically 20 to 30% too narrow, by our tests."], "caution": "Some of these results are doubtful; see the notes after them.", "structure": {"cell": {"a": 8.428, "b": 4.873, "c": 4.564}, "sites": [["Be", "8b", 0.1714, 0.1613, 0], ["P", "4a", 0, 0.3236, 0.484], ["N", "4a", 0, 0.3509, 0.8554], ["N", "8b", 0.16, 0.1733, 0.3794]], "relaxed_in": "r²SCAN", "starting_structure": "a calculated one, made by putting other elements into a structure from the Materials Project or the Crystallography Open Database and relaxing it with the learned potential PET-OMat"}, "values": {"lines_allowed_by_symmetry": 33, "strongest_line_cm-1": 1017, "strongest_line_percent_of_area": 24, "strongest_line_efficiency_1e-9_per_cm_per_sr": 53, "total_efficiency_1e-9_per_cm_per_sr": 220, "lines": [{"frequency_cm-1": 332, "symmetry": "A2", "area_percent_of_strongest": 4, "kinetic_energy_and_motion": "N 44%, P 40%, Be 16%"}, {"frequency_cm-1": 343, "symmetry": "A1", "area_percent_of_strongest": 2, "kinetic_energy_and_motion": "N 47%, P 34%, Be 20%"}, {"frequency_cm-1": 485, "symmetry": "A1", "area_percent_of_strongest": 41, "kinetic_energy_and_motion": "P 40%, Be 34%, N 27%"}, {"frequency_cm-1": 490, "symmetry": "A2", "area_percent_of_strongest": 1, "kinetic_energy_and_motion": "N 60%, Be 36%"}, {"frequency_cm-1": 503, "symmetry": "B2", "area_percent_of_strongest": 8, "kinetic_energy_and_motion": "P 57%, Be 24%, N 19%"}, {"frequency_cm-1": 505, "symmetry": "B1", "area_percent_of_strongest": 12, "kinetic_energy_and_motion": "N 54%, Be 41%"}, {"frequency_cm-1": 543, "symmetry": "A2", "area_percent_of_strongest": 29, "kinetic_energy_and_motion": "Be 48%, N 37%, P 16%"}, {"frequency_cm-1": 544, "symmetry": "B2", "area_percent_of_strongest": 1, "kinetic_energy_and_motion": "N 40%, Be 33%, P 27%"}, {"frequency_cm-1": 544, "symmetry": "B1", "area_percent_of_strongest": 3, "kinetic_energy_and_motion": "N 63%, Be 37%"}, {"frequency_cm-1": 551, "symmetry": "A2", "area_percent_of_strongest": "<1", "kinetic_energy_and_motion": "N 62%, Be 36%"}, {"frequency_cm-1": 606, "symmetry": "A1", "area_percent_of_strongest": 3, "kinetic_energy_and_motion": "Be 78%"}, {"frequency_cm-1": 611, "symmetry": "B2", "area_percent_of_strongest": "<1", "kinetic_energy_and_motion": "Be 79%, N 16%"}, {"frequency_cm-1": 620, "symmetry": "B1", "area_percent_of_strongest": 1, "kinetic_energy_and_motion": "Be 66%, N 34%"}, {"frequency_cm-1": 646, "symmetry": "A2", "area_percent_of_strongest": 1, "kinetic_energy_and_motion": "N 59%, Be 40%"}, {"frequency_cm-1": 656, "symmetry": "A1", "area_percent_of_strongest": 28, "kinetic_energy_and_motion": "Be 41%, P 38%, N 21%"}, {"frequency_cm-1": 677, "symmetry": "B2", "area_percent_of_strongest": "<1", "kinetic_energy_and_motion": "N 70%, Be 27%"}, {"frequency_cm-1": 684, "symmetry": "B1", "area_percent_of_strongest": 10, "kinetic_energy_and_motion": "N 61%, P 21%, Be 18%"}, {"frequency_cm-1": 686, "symmetry": "A1", "area_percent_of_strongest": 84, "kinetic_energy_and_motion": "N 62%, Be 30%"}, {"frequency_cm-1": 707, "symmetry": "A2", "area_percent_of_strongest": 2, "kinetic_energy_and_motion": "Be 54%, N 46%"}, {"frequency_cm-1": 710, "symmetry": "B1", "area_percent_of_strongest": 4, "kinetic_energy_and_motion": "N 52%, Be 47%"}, {"frequency_cm-1": 726, "symmetry": "A1", "area_percent_of_strongest": 24, "kinetic_energy_and_motion": "N 47%, Be 46%"}, {"frequency_cm-1": 746, "symmetry": "A1", "area_percent_of_strongest": 13, "kinetic_energy_and_motion": "N 67%, Be 30%"}, {"frequency_cm-1": 763, "symmetry": "A2", "area_percent_of_strongest": "<1", "kinetic_energy_and_motion": "Be 69%, N 27%"}, {"frequency_cm-1": 766, "symmetry": "B1", "area_percent_of_strongest": 3, "kinetic_energy_and_motion": "Be 71%, N 20%"}, {"frequency_cm-1": 771, "symmetry": "B2", "area_percent_of_strongest": 3, "kinetic_energy_and_motion": "Be 51%, N 43%"}, {"frequency_cm-1": 801, "symmetry": "B2", "area_percent_of_strongest": 1, "kinetic_energy_and_motion": "N 41%, P 32%, Be 27%; stretches P–N"}, {"frequency_cm-1": 829, "symmetry": "B2", "area_percent_of_strongest": "<1", "kinetic_energy_and_motion": "N 51%, Be 37%"}, {"frequency_cm-1": 899, "symmetry": "A1", "area_percent_of_strongest": 9, "kinetic_energy_and_motion": "N 91%; stretches P–N"}, {"frequency_cm-1": 918, "symmetry": "B2", "area_percent_of_strongest": 2, "kinetic_energy_and_motion": "N 84%, P 16%; stretches P–N"}, {"frequency_cm-1": 975, "symmetry": "B2", "area_percent_of_strongest": 4, "kinetic_energy_and_motion": "N 90%; stretches P–N"}, {"frequency_cm-1": 1017, "symmetry": "A1", "area_percent_of_strongest": 100, "kinetic_energy_and_motion": "N 81%, P 19%; stretches P–N"}, {"frequency_cm-1": 1019, "symmetry": "A2", "area_percent_of_strongest": 9, "kinetic_energy_and_motion": "N 67%, P 33%; stretches P–N"}, {"frequency_cm-1": 1026, "symmetry": "B1", "area_percent_of_strongest": 18, "kinetic_energy_and_motion": "N 70%, P 30%; stretches P–N"}], "optical_modes_by_where_symmetry_allows_them": {"Raman": "8A2", "Raman and infrared": "9A1 + 7B1 + 9B2"}, "mean_electronic_permittivity": 4.34}, "ground_state": {"method": "r²SCAN", "program": "dft", "energy_above_hull_meV_per_atom": 0, "magnetic_order": "none"}, "notes_on_the_results": {"notes": ["The line at 686 cm⁻¹ is 84% as strong as the strongest, so a small error could make them change places.", "In the vibration at 1017 cm⁻¹, with the largest move of an atom taken as 0.1 Å, the first-order changes of length include −0.04 to +0.12 Å for P–N (1.61 to 1.70 Å long, and changing most at 1.61) and −0.04 to −0.01 Å for Be–N (1.72 to 1.84 Å long, and changing most at 1.72).", "For the three strongest lines, the sites with at least 15% of the kinetic energy are: N2 (80%) and P (19%) in the A1 line at 1017 cm⁻¹; N1 (51%) and Be (30%) in the A1 line at 686 cm⁻¹; P (40%), Be (34%) and N2 (17%) in the A1 line at 485 cm⁻¹. An element's sites are numbered in the structure's order.", "Polar modes are given at their transverse frequencies, with only the Raman area that is scattered within about 15 cm⁻¹ of those. Their longitudinal and oblique waves scatter at other frequencies, up to 1200 cm⁻¹, and are left out of the lines, the total and the shares.", "A separate calculation of its harmonic spectrum, by frozen waves, found no imaginary mode at its own wavevectors."]}, "run_times": {"this_property": ["r²SCAN DFPT Γ-point phonons, permittivity and Born charges with their ground state (12 atoms, 90 k-points, further k-points of its own for the field's response): 14 s on 16 vCPUs (AMD EPYC).", "r²SCAN DFPT Raman tensors and χ⁽²⁾ with their ground state (12 atoms, 4×4×4 k-mesh, 5×5×5 k-mesh for the density and further k-points of its own for the field's response): 26 s on 16 vCPUs (Intel Xeon Platinum 8259CL).", "Together these used 11 vCPU-minutes."]}}